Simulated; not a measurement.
{"formula": "MgCdSi2As4", "space_group": "I-4", "property": "point defect", "of": {"defect": "Cd vacancy"}, "method": {"name": "r²SCAN supercell at one k-point, searched from several starting structures in PBEsol, corrected for its size, and set against HSE06's band edges", "program": "VASP 6.6.1, with our DFT code for the band edges and the permittivity, and pydefect 0.10.1 for the correction"}, "notes": ["Charges from +2 to −2 were calculated, in a supercell of 48 atoms whose images lie 10.8 Å apart. There, at one mean-value k-point, away from Γ, VASP relaxed 23 defect structures with PBEsol, and then, with r²SCAN, the best at each charge that the defect held. A relaxation stops, often at its first step in the second functional, once it is predicted to gain under 4 meV more in the first or 8 meV in the second, and that gain is counted. One that runs out of steps may have up to 50 meV left. The size correction (after Kumagai and Oba) uses a static permittivity of 12.0 to 12.3 by axis.", "The remaining notes are on the crystal's structure and ground state.", "The gap in r²SCAN is typically 20 to 30% too narrow, by our tests."], "caution": "Some of these results are doubtful; see the notes after them.", "structure": {"cell": {"a": 5.913, "c": 10.823}, "sites": [["Mg", "2a", 0, 0, 0], ["Cd", "2c", 0, 0.5, 0.25], ["Si", "2b", 0, 0, 0.5], ["Si", "2d", 0, 0.5, 0.75], ["As", "8g", 0.2114, 0.2535, 0.6229]], "relaxed_in": "r²SCAN", "starting_structure": "a calculated one from the Open Quantum Materials Database"}, "values": {"host_band_gap_eV": 1.88, "stable_charges": [2, 0, -1, -2], "transition_levels": [{"charges": "+2/0", "above_valence_band_eV": 0.06, "below_conduction_band_eV": 1.82}, {"charges": "0/-1", "above_valence_band_eV": 0.12, "below_conduction_band_eV": 1.77, "kind": "probably a shallow acceptor"}, {"charges": "-1/-2", "above_valence_band_eV": 0.45, "below_conduction_band_eV": 1.44}], "formation_energy_with_fermi_level_at_valence_band_top_eV": {"+2": 2.49, "+1": 2.91, "0": 2.62, "-1": 2.73, "-2": 3.18}, "formation_energy_with_fermi_level_in_mid_gap_eV": 1.3, "growth_for_these_energies": {"favours_the_defect": "most", "chemical_potentials_from_elements_at_0_K_eV": {"Cd": -0.49}, "in_equilibrium_with": ["solid MgSiAs₂ from the Materials Project", "solid SiAs₂ from the Materials Project"]}, "opposite_growth": {"chemical_potentials_from_elements_at_0_K_eV": {"Cd": -0.25}, "in_equilibrium_with": ["elemental Si", "solid CdSiAs₂ from the Materials Project", "solid Mg₃As₂ from the Materials Project"], "adds_to_formation_energy_eV": 0.24}, "unpaired_electrons": {"+2": 0, "0": 2, "-1": 1, "-2": 0}}, "ground_state": {"method": "r²SCAN", "program": "our DFT code", "energy_above_hull_meV_per_atom": 0, "magnetic_order": "none"}, "notes_on_the_results": {"notes": ["Aligned by the mean electrostatic potential, HSE06's valence-band top lies 0.21 eV below r²SCAN's, and its conduction-band bottom 0.10 eV above r²SCAN's, whose gap is 1.57 eV with the supercell's settings. Unless it is said below, a deep level stays put while those edges move, so its depth changes by that edge's shift.", "The level (+2/0) takes more than one electron at once (negative U), and there the charge +1 lies 0.36 eV higher. At a charge of 0 and −1 the hole has a wide orbital made of the band's own states, so that hole's energy is counted from the valence-band top, and moves with it from r²SCAN to HSE06.", "At a charge of −2, its 4 nearest As (at first 2.66 Å away) move about 0.25 Å inwards. At a charge of −1, with one unpaired electron and 51% of the atoms' spin on two As, its 4 nearest As (at first 2.66 Å away) move about 0.25 Å inwards. At a charge of 0, with two unpaired electrons and 49% of the atoms' spin on two As, its 4 nearest As (at first 2.66 Å away) move by 0.1 to 0.3 Å inwards. At a charge of +2, one As atom nearby moves 2.6 Å, into the empty site, and then has 3 As at 2.48 to 2.59 Å.", "The following capture's numbers are only for information, and aren't settled, since a carrier has a wide orbital, which so small a cell confines. At a charge of −1 the defect can capture an electron from the conduction-band bottom, which frees 1.44 eV. The atoms then move, by 1.7 amu^½ Å in mass-weighted distance, and give 0.16 eV to phonons, so the emission peaks at 1.28 eV. Of that relaxation, 0.05 eV is the correction for the cell's size, mostly for the ions' polarisation beyond it. The motion and its forces are only those within the cell. By the forces that set off that motion, the phonons' mean energy is 32 meV, and so the Huang–Rhys factor is 4.9. That makes the band 0.16 eV wide at half its height in the cold, and 0.22 eV at 300 K. The two states' parabolas cross 2.6 eV up, which is the classical barrier to capture without light. Any error in HSE06's gap passes into these energies.", "At a charge of 0 or above, the vacancy's holes can bond the anions around it in many ways. So further starting structures brought those anions together, or moved one towards the empty site. The most promising new structures, if any, were also relaxed in r²SCAN, and count where it finds them clearly lower. A still lower one isn't ruled out. That near the valence-band top, and at so high a charge, (+2/0) may not lie in the gap at all, given the error of the correction for the cell's size.", "With the Fermi level less than 0.29 eV below the conduction-band bottom its energy is below zero, so it would form until it had pushed the Fermi level back.", "The level (0/−1) is probably shallow, since nearly all of its depth is the correction for the cell's size. Each charge's spin was chosen at a k-point that splits degenerate levels, and in PBEsol unless another came close there, so a higher one may be the true one. At a charge of +2 it has in effect become As on Cd's site beside a vacancy of As. No barrier to that change was calculated, so a plain vacancy may persist, with other levels. Only the nearest neighbours are listed, so longer bonds may be left out."], "on_the_method": {"known_error": "This sort of defect wasn't checked systematically, but donors' levels deeper than 0.1 eV were 0.4 eV from measured ones on average, and anion vacancies' 0.6 eV; formation energies were 0.5 eV off for Schottky and Frenkel pairs, nearly all in halides, and a like calculation of neutral oxygen vacancies was 0.8 eV off."}}, "run_times": {"this_property": ["Our DFT code, r²SCAN single point (8 atoms, 4×4×4 k-mesh): 8 s on 4 vCPUs (Intel Xeon 6975P-C).", "Our DFT code, HSE06 single point with band energies (8 atoms, 4×4×4 k-mesh, bands at 4 k-points): 51 s on 16 vCPUs (Intel Xeon).", "Our DFT code, r²SCAN single point with band energies (8 atoms, 5×5×5 k-mesh, bands at 4 k-points): 10 s on 4 vCPUs (Intel Xeon Platinum 8259CL).", "Our DFT code, r²SCAN DFPT Γ-point phonons, permittivity and Born charges with their ground state (8 atoms, 75 k-points, 7×7×7 k-mesh for the density and further k-points of its own for the field's response): 2.8 min on 4 vCPUs (Intel Xeon 6975P-C).", "pydefect, finite-size charge corrections, 25 runs: 2 to 4 s each on 4 vCPUs (AMD EPYC), summing to 71 s.", "Its runs, timed or not, include those on the perfect crystal, and any on an element, but not those behind its hull of competing phases."]}}